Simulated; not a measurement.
{"formula": "Ca4LaO(BO3)3", "space_group": "Cm", "property": "relaxed structure and ground state", "method": {"name": "AM05", "program": "VASP 6.6.1", "in_general": "The crystal is relaxed with density functional theory in VASP, a plane-wave PAW code, using AM05, a GGA functional, with spin. DFT starts from a learned potential's guess (PET-MAD or PET-OMat) where that lies near the starting structure, and from the starting structure too where the guess goes far. A few collinear magnetic orders are tried wherever a moment survives, and the relaxation keeps the starting symmetry unless such an order lowers it. All this is at 0 K, for perfectly ordered crystals, without zero-point energy, spin–orbit coupling, a Hubbard U or long-range dispersion forces. VASP gives the energies, forces and stresses, and our own optimiser moves the atoms and the cell, with the stress corrected for the finite cutoff."}, "values": {"volume_Å3_per_atom": 12.86, "density_g_per_cm3": 3.53, "band_gap_eV": 4.43, "least_direct_gap_eV": 4.43, "magnetic_order": "none"}, "structure": {"cell": {"a": 8.136, "b": 16.034, "c": 3.619, "beta": 101.41}, "sites": [["Ca", "4b", 0, 0.1142, 0], ["Ca", "4b", 0.1284, 0.3191, 0.3405], ["La", "2a", 0.3529, 0, 0.6676], ["B", "2a", 0.7399, 0, 0.3769], ["B", "4b", 0.3117, 0.196, 0.7571], ["O", "2a", 0.1747, 0, 0.0842], ["O", "2a", 0.5661, 0, 0.283], ["O", "4b", 0.1584, 0.1686, 0.5574], ["O", "4b", 0.3203, 0.2716, 0.9411], ["O", "4b", 0.3252, 0.425, 0.4236], ["O", "4b", 0.4547, 0.1481, 0.7662]], "relaxed_in": "AM05", "starting_structure": "a measured one from the Crystallography Open Database", "before_relaxation": {"space_group": "Cm", "cell": {"a": 8.183, "b": 16.11, "c": 3.623, "beta": 101.36}, "sites": [["Ca", "4b", 0, 0.1138, 0], ["Ca", "4b", 0.124, 0.32, 0.3307], ["La", "2a", 0.3505, 0, 0.6651], ["B", "2a", 0.7419, 0, 0.3761], ["B", "4b", 0.3127, 0.1954, 0.7531], ["O", "2a", 0.1752, 0, 0.0811], ["O", "2a", 0.5707, 0, 0.2791], ["O", "4b", 0.1591, 0.1699, 0.5582], ["O", "4b", 0.3238, 0.2703, 0.9421], ["O", "4b", 0.3274, 0.4256, 0.4252], ["O", "4b", 0.454, 0.1478, 0.7587]]}}, "measured": ["Measured at an unlisted temperature: a = 8.183 Å, b = 16.110 Å, c = 3.623 Å and β = 101.36° (Zhurnal Neorganicheskoi Khimii 48, 5, 2003; COD 1510887). The relaxed volume is 1.2% smaller. In the measured cell, the relaxed fractional coordinates put every atom within 0.05 Å of its measured place."], "notes_on_the_results": {"notes": ["Relaxed Ca₄LaO(BO₃)₃: space group Cm, 18 atoms in the primitive cell, 12.86 Å³ per atom, 3.53 g/cm³", "Neighbours: Ca1 has 6 O at 2.30 to 2.41 Å [CaO₆ octahedron, angles 79 to 100°]. Ca2 has 8 O (6 at 2.31 to 2.53 and 2 at 2.95 to 3.01 Å). La has 6 O at 2.29 to 2.54 Å [LaO₆ octahedron, uneven bonds, angles 74 to 105°; 2 more O at 3.12 Å]. B1 and B2 have 3 O at 1.38 to 1.39 Å. O1 has 2 La at 2.29 and 2.31 Å and 2 Ca at 2.30 Å. O2 has 1 B at 1.39 Å, 2 La at 2.43 and 2.54 Å and 2 Ca at 2.95 Å. O3 and O5 have 1 B at 1.38 Å and 3 Ca at 2.31 to 2.53 Å. O4 has 1 B at 1.38 Å and 4 Ca (3 at 2.33 to 2.53 and 1 at 3.01 Å). O6 has 1 B at 1.39 Å, 2 Ca at 2.33 and 2.35 Å and 1 La at 2.52 Å. The shortest Ca–B distance is 2.74 Å, Ca–Ca 3.59 Å, La–La 3.62 Å and Ca–La 3.80 Å.", "Elemental O couldn't be calculated in AM05, so there is no formation energy.", "Magnetism: no moments survive from a start with parallel spins.", "Band gap (AM05): 4.43 eV, direct, at Γ."]}, "run_times": {"this_calculation": ["VASP, AM05 single point, 2 runs (18 atoms): 54 s (20 k-points, spin-polarised, light settings) and 1.7 min (84 k-points) on 32 vCPUs (AMD EPYC).", "The learned potential PET-OMat, finite-difference Hessian to precondition DFT's relaxation (18 atoms): 15 s on 4 vCPUs (AMD EPYC).", "VASP, AM05 relaxation (18 atoms, 20 k-points, 3 steps): 1.7 min on 32 vCPUs (Intel Xeon).", "VASP, AM05 single point with band energies (18 atoms, 48 k-points, bands at 99 k-points): 2.8 min on 32 vCPUs (AMD EPYC).", "Together these used 3.8 vCPU-hours."]}}